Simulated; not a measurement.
{"formula": "NaBi2Cl7", "space_group": "P-1", "property": "spin–orbit splittings at the band edges", "method": {"name": "r²SCAN with spin–orbit coupling", "program": "dft", "known_error": "In our tests on 11 semiconductors with no atom heavier than tellurium, r²SCAN's split-off energies were typically 5% under the measured ones (in Carrier and Wei, arXiv:cond-mat/0403409), while its gaps are usually too narrow, and its spin splittings have had only one test against measurement (Sakano et al., arXiv:1205.3005)."}, "notes": ["The bands, and so the gap, were made self-consistent with spin–orbit coupling, with no atom moved.", "The crystal has an inversion, which with time reversal keeps every level twofold, so no band's spins are split.", "Coordinates of k are in the reciprocal axes of the conventional cell.", "The remaining notes are on the crystal's structure and ground state.", "Without spin–orbit coupling, the gap in r²SCAN+rVV10 of a compound of Pb, Bi or Po can be far wider than the real one, as it is in PbTe and Bi₂Te₃.", "With spin–orbit coupling a gap in r²SCAN+rVV10 is usually too narrow, so it needn't be nearer the real one than the gap without."], "structure": {"cell": {"a": 6.864, "b": 8.478, "c": 10.557, "alpha": 75.06, "beta": 72.52, "gamma": 73.3}, "sites": [["Na", "2i", 0.0751, 0.1409, 0.1037], ["Bi", "2i", 0.3181, 0.6261, 0.1624], ["Bi", "2i", 0.4178, 0.2489, 0.5388], ["Cl", "2i", 0.0899, 0.2585, 0.7971], ["Cl", "2i", 0.1627, 0.3496, 0.3789], ["Cl", "2i", 0.2607, 0.4395, 0.0064], ["Cl", "2i", 0.28, 0.9517, 0.6131], ["Cl", "2i", 0.2999, 0.8706, 0.9571], ["Cl", "2i", 0.2991, 0.8783, 0.287], ["Cl", "2i", 0.3632, 0.5435, 0.6534]], "relaxed_in": "r²SCAN+rVV10", "starting_structure": "a calculated one from the Open Quantum Materials Database"}, "values": {"r²SCAN_gap_without_the_coupling_eV": 3.74, "r²SCAN_gap_with_the_coupling_eV": 2.93, "valence_top_at": "zone-boundary point k = (0, 0.5, 0.5)", "conduction_bottom_at": "zone-boundary point k = (0.5, 0, 0)", "valence_spin_splitting_meV": 0, "valence_spin_splitting_coefficient_α_eV_Å": 0, "conduction_spin_splitting_meV": 0, "conduction_spin_splitting_coefficient_α_eV_Å": 0}, "ground_state": {"method": "r²SCAN+rVV10", "program": "dft", "energy_above_hull_meV_per_atom": 26, "magnetic_order": "none"}, "notes_on_the_results": {"notes": ["Without the coupling, neither edge is a threefold level that lies clear of the other bands, so no split-off energy is given."]}, "run_times": {"this_property": ["r²SCAN single point (20 atoms, 18 k-points): 9 s on 4 vCPUs (AMD EPYC).", "r²SCAN single point (20 atoms, 72 k-points): 22 s on 16 vCPUs (Intel Xeon).", "r²SCAN single point with band energies, 3 runs (20 atoms, 18 k-points): from 15 s (bands at 45 k-points) to 17 s (bands at 94 k-points) on 16 vCPUs, summing to 47 s.", "r²SCAN+SOC single point with band energies (20 atoms, 18 k-points, with a search for the band edges over many further k-points): 28 s on 16 vCPUs (Intel Xeon).", "Together these used 26 vCPU-minutes."]}}